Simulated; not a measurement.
{"subject": "Segregation of Cl in place of Si to the coincidence interface of Si-terminated CoSi2(111) with Ti(0001)", "series": ["Guests in place of Si at the coincidence interface of Si-terminated CoSi2(111) with Ti(0001), in which the guest changes", "Cl in place of Si at the interfaces of CoSi2 (fluorite), in which the other material or the faces that meet changes"], "method": "Plane-wave PAW r²SCAN, at a cutoff of 510 eV, with no spin–orbit coupling, zero-point energy or entropy. The periodic cell has 153 sites and one guest for every 0.86 nm² of the interface, 9.9 Å from its images. Its size is fixed, and its second interface, whose atoms are held, is 15.2 Å away across the CoSi2. The learned potential PET-MAD proposed forms at the interface from 46 starts. r²SCAN relaxed 4 of those forms, mostly the likeliest to be lowest. The perfect crystal, in a cell of 96 sites, was searched likewise. Throughout, the perfect crystal included, the guest replaces one Si atom. It may prefer another sort of site, which isn't compared here. A guest beside a vacancy wasn't tried, and a large one may lie lower there. Nor was it tried on the sites of the Ti or inside that, where it may lie lower. Relaxations ran to 0.015 eV/Å, looser than the program's default, on 4 k-points with a Gaussian smearing of 0.25 eV. Each energy is a single point on 30 k-points, at a smearing of 0.15 eV, with a search for lower electronic states, extrapolated to no smearing. In those the program solves a few k-points and interpolates to the rest, which isn't its default, and the search's trials take a coarser mesh. The other cells' meshes are about as dense. The other methods are such single points on r²SCAN's lowest structures, scaled to their own volume of CoSi2: PBEsol (390 eV, lengths × 0.9993) and RPBE (390 eV, lengths × 1.0144). Neighbours are an element's atoms up to 1.25 times as far as its nearest. A Bader charge is left out where the program warned that the basins are ill-defined. A segregation energy is a form's energy less that of the guest's lowest form in the perfect crystal, so a negative one means that the interface binds it. The perfect crystal's lowest form was also relaxed in r²SCAN in a cell of 324 sites. That changes its lowest energy by -0.10 eV in r²SCAN, and the segregation energies count from there. PBEsol and RPBE take r²SCAN's change. Whether the guest would dissolve or precipitate isn't tested.", "known_errors": "In our tests on 6 cases at interfaces, twice the area moved the lowest segregation energy by 0.04 eV on average (8% of the mean size, and at most 0.11 eV), and the change in the work of separation by 0.07 eV on average (8% of the mean size, and at most 0.18 eV). Harder searches on other potentials found a form over 0.05 eV lower, in the bulk or at the interface, in none of 20 random cases, and on the faces in 4 of 20. None of those tests had a compound wire or SiO2. ", "lab_check": "Too few measurements could be compared to pass or fail our segregation energies at interfaces. Against the only one, a loosely measured enthalpy at Al's interface with Al₂O₃, r²SCAN bound the guest too weakly, by 57% of the measured size.", "clean_interface": {"method": "r²SCAN", "surface_cells_of_wire_and_partner": [7, 12], "angle_between_their_shortest_lattice_vectors_deg": 10.9, "wire_strain_percent": 0, "partner_principal_strains_percent": [-2.2, -2.2], "wire_thickness_A": 15.2, "partner_thickness_A": 9.3, "wire_atoms_in_a_full_layer": 21, "wire_atoms_added_at_the_interface": 0, "wires_outer_layers": [{"atoms": 21, "spacing_from_the_partners_first_layer_A": 2.54}], "pairs_across_the_interface": {"Co-Ti": {"shortest_A": 2.64, "within_3.43_A": {"pairs_per_nm2": 22.2, "mean_A": 2.83}}, "Si-Ti": {"shortest_A": 2.46, "within_3.25_A": {"pairs_per_nm2": 37.4, "mean_A": 2.69}}}, "a_layer_of_the_wire": "It has 3 planes, over which its values are means. The outermost plane is 1.81 Å from the partner's first layer.", "work_of_separation_J_m2": 4.07, "work_of_parting_one_layer_within_the_wire_J_m2": 3.36, "partner": "Every layer of it has distorted, by 0.51 to 0.93 Å.", "doubts": ["Some of these results are doubtful; see the notes after them."], "found_by": "learned potentials' searches over translations and the number of the wire's formula units, with the lowest forms relaxed in r²SCAN. The orientation and termination were chosen, and the interface was kept sharp.", "notes_on_the_results": {"doubts": ["It has an electronic state 0.18 eV a cell below the one in which it was relaxed."]}}, "doubts": ["Some of these results are doubtful; see the notes after them."], "in_the_perfect_crystal": [{"form": "in place of Si", "r²SCAN": {"site_without_the_guest": {"neighbours": "4 Co at a mean 2.30 Å and 6 Si at a mean 2.66 Å", "Voronoi_volume_A3": 13.5}, "guest_to_neighbours_A": {"Co": [2.25, 2.26, 2.26, 2.26], "Si": [2.79, 2.79, 2.79, 2.8, 2.8, 2.8]}, "guest_Voronoi_volume_A3": 14.3, "largest_move_of_the_host_A": 0.14, "guest_Bader_charge_e": -0.56, "guest_Hirshfeld_moment_muB": 0.0}, "PBEsol": {"guest_Hirshfeld_moment_muB": 0.0}, "RPBE": {"guest_Hirshfeld_moment_muB": 0.0}}], "at_the_interface": [{"form": "in place of Si, 0.3 Å from the plane, towards the Ti", "such_places_per_nm2": 3.5, "r²SCAN": {"site_without_the_guest": {"neighbours": "3 Co at a mean 2.27 Å, 4 Ti at a mean 2.67 Å and 3 Si at a mean 2.66 Å", "Voronoi_volume_A3": 12.9}, "guest_off_that_site_A": 1.21, "guest_to_neighbours_A": {"Ti": [2.3, 2.3, 2.34, 2.39, 2.63], "Co": [2.47, 2.92], "Si": [3.16, 3.39, 3.55, 3.67, 3.85, 3.91]}, "guest_Voronoi_volume_A3": 13.7, "largest_move_of_the_host_A": 0.53, "guest_Hirshfeld_moment_muB": 0.01, "segregation_energy_eV": -2.2}, "PBEsol": {"guest_Hirshfeld_moment_muB": 0.0}, "RPBE": {"guest_Hirshfeld_moment_muB": 0.0}}, {"form": "in place of Si, 0.3 Å from the plane", "such_places_per_nm2": 3.5, "r²SCAN": {"site_without_the_guest": {"neighbours": "3 Co at a mean 2.27 Å, 4 Ti at a mean 2.69 Å and 3 Si at a mean 2.64 Å", "Voronoi_volume_A3": 13.2}, "guest_off_that_site_A": 0.75, "guest_to_neighbours_A": {"Co": [2.26, 2.7], "Ti": [2.35, 2.35, 2.36, 2.5], "Si": [3.0, 3.11, 3.42, 3.42, 3.45, 3.47, 3.74]}, "guest_Voronoi_volume_A3": 13.9, "largest_move_of_the_host_A": 0.61, "guest_Hirshfeld_moment_muB": 0.01, "segregation_energy_eV": -1.67}}, {"form": "in place of Si, on the plane (the tightest site)", "such_places_per_nm2": 1.17, "r²SCAN": {"site_without_the_guest": {"neighbours": "3 Co at a mean 2.28 Å, 4 Ti at a mean 2.64 Å and 3 Si at a mean 2.67 Å", "Voronoi_volume_A3": 12.6}, "guest_off_that_site_A": 1.03, "guest_to_neighbours_A": {"Co": [2.27, 2.65], "Ti": [2.39, 2.41, 2.41, 2.49, 2.54], "Si": [2.89, 3.19, 3.36, 3.53]}, "guest_Voronoi_volume_A3": 13.3, "largest_move_of_the_host_A": 0.97, "guest_Hirshfeld_moment_muB": 0.0, "segregation_energy_eV": -1.08}}, {"form": "in place of Si, 2.4 Å from the plane (the roomiest site)", "such_places_per_nm2": 3.5, "r²SCAN": {"site_without_the_guest": {"neighbours": "4 Co at a mean 2.34 Å and 6 Si at a mean 2.60 Å", "Voronoi_volume_A3": 13.2}, "guest_to_neighbours_A": {"Co": [2.21, 2.35, 2.35, 2.41], "Si": [2.66, 2.76, 2.8, 2.8, 2.85, 2.88]}, "guest_Voronoi_volume_A3": 14.7, "largest_move_of_the_host_A": 0.62, "guest_Bader_charge_e": -0.55, "guest_Hirshfeld_moment_muB": 0.0, "segregation_energy_eV": 0.2}}], "lowest_form": {"segregation_energy_eV": {"r²SCAN": -2.2, "PBEsol": -2.06, "RPBE": -1.86}, "agreement": "The methods agree on the sign. In r²SCAN, PBEsol and RPBE the interface binds the guest. They span 0.34 eV, or 15% of the largest."}, "cohesion": {"method": "The cell is parted between its two materials by 13 Å of vacuum, with a dipole correction, and relaxed. The change in the work of separation is the guest's energy on the faces less that in its lowest form at the interface (Rice and Wang's measure), so a positive one strengthens it and a negative one embrittles it. This is ideal brittle parting, with no plasticity, and it matters only as far as the guest gathers there. r²SCAN relaxed 2 of the potential's forms on the faces. The two materials stay joined at the cell's second interface.", "lab_check": "This sort missed its lab check, of the sign of a guest's effect on adhesion. With the guest in the lowest form that counted on either face, r²SCAN (in some cases r²SCAN+rVV10) had the right sign in 12 of 13 cases where it lowers a measured adhesion, and in 6 of 11 where it raises one (3 of 11 before we found values on oxides' faces unsound, and stopped counting them). With the guest kept on the wire's face those were 9 of 13 and 9 of 11. Most of the measurements are loose, and a bare face can be far more reactive than a real one.", "doubts": ["Some of these results are doubtful; see the notes after them."], "with_the_guest_on_the_face_of_the_wire": {"form": "in place of Si, 0.8 Å beyond the outermost plane of the face of CoSi2", "r²SCAN": {"site_without_the_guest": {"neighbours": "3 Co at a mean 2.27 Å and 3 Si at a mean 2.59 Å"}, "guest_off_that_site_A": 0.77, "guest_to_neighbours_A": {"Co": [2.41, 2.41, 2.41], "Si": [3.19, 3.19, 3.19, 3.84, 3.84, 3.84, 3.86, 3.86, 3.86]}, "largest_move_of_the_host_A": 0.19, "guest_Bader_charge_e": -0.53, "guest_Hirshfeld_moment_muB": 0.0, "change_in_work_function_eV": -0.14, "segregation_energy_eV": -3.52}, "PBEsol": {"guest_Hirshfeld_moment_muB": 0.0}, "RPBE": {"guest_Hirshfeld_moment_muB": 0.0}, "change_in_work_of_separation_eV_per_guest": {"r²SCAN": -1.32, "PBEsol": -0.98, "RPBE": -1.38}}, "with_the_guest_on_the_face_of_the_other_material": {"form": "1.9 Å beyond the outermost plane of the face of Ti, with one Si site left empty on the other face", "r²SCAN": {"site_without_the_guest": {"neighbours": "3 Co at a mean 2.27 Å and 3 Si at a mean 2.59 Å"}, "guest_to_neighbours_A": {"Ti": [2.5, 2.5, 2.5]}, "largest_move_of_the_host_A": 0.14, "guest_Hirshfeld_moment_muB": 0.14, "change_in_work_function_eV": 0.01}, "PBEsol": {"guest_Hirshfeld_moment_muB": 0.04}, "RPBE": {"guest_Hirshfeld_moment_muB": 0.1}}, "notes_on_the_results": {"doubts": ["In r²SCAN, PBEsol and RPBE, on the faces, the cell without the guest is magnetic, and the guest can change its moments.", "The clean CoSi2 parts more easily within itself, so this isn't where the joint would break, and its own atoms may also gain by staying on the other face."]}}, "structure": {"about": "The lowest form at the interface, relaxed in r²SCAN, in Å, from the guest outwards. The interface is normal to z.", "cell": [[9.396, 3.255, 0.0], [-7.517, 6.51, 0.0], [0.0, 0.0, 24.549]], "atoms": "Cl 0.00 0.00 0.00; Ti 2.17 -0.71 -0.27; Ti -2.01 0.08 1.11; Ti 0.61 2.26 0.06; Ti -0.33 -2.18 0.93; Co -1.28 1.21 -1.73; Ti 0.49 0.39 2.55; Co 0.61 -2.19 -1.83; Si -1.25 -1.00 -2.72; Co 2.47 1.13 -1.92; Si -3.16 0.02 -1.23; Si 0.61 2.22 -2.71; Si -1.36 -3.18 -1.24; Ti 3.37 1.38 0.83; Ti -2.99 2.31 0.20; Si 2.43 -1.04 -2.80; Si -1.27 3.51 -1.16; Ti -1.60 -1.84 3.08; Ti -0.89 2.89 2.59; Ti -3.27 -2.20 0.62; Ti 2.24 -2.93 1.54; Ti 3.01 -0.35 2.86; Si 2.53 -3.18 -1.11; Co -3.16 -2.10 -1.99; Ti 1.86 2.85 2.63; Si 2.63 3.19 -1.22; Si -1.26 1.15 -4.14; Ti -2.99 1.37 3.07; Si 4.40 0.11 -1.29; Ti 1.30 -2.40 3.82; Si -3.13 2.25 -2.68; Si 0.59 -2.11 -4.19; Co 0.67 4.38 -1.80; Ti 4.58 -1.54 0.72; Ti -4.85 0.51 0.73; Si 2.46 1.14 -4.23; Ti -1.40 0.08 4.92; Si 0.63 -4.29 -2.72; Co 4.33 -2.08 -1.89; Ti -0.45 -4.28 2.86; Co -1.27 -1.00 -4.99; Ti -4.27 -0.95 2.97; Co -4.99 1.18 -1.85; Co 0.58 2.24 -4.98; Ti 0.42 2.16 5.06; Ti 1.29 -0.49 5.42; Co 2.47 -1.03 -5.02; Si -3.15 -2.10 -4.28; Si 0.59 0.07 -5.77; Si -5.04 -1.02 -2.75; Ti 4.16 -2.57 3.33; Si 0.61 4.39 -4.16; Ti 3.25 1.63 4.89; Co -3.14 2.22 -4.95; Ti -0.57 -2.73 5.63; Si 4.35 -2.10 -4.21; Ti 5.71 -0.38 3.01; Si -3.16 0.06 -5.76; Ti -5.52 1.44 3.26; Co 0.59 -4.28 -4.97; Ti -3.27 -2.06 5.34; Ti -2.28 2.91 5.49; Si -5.03 1.15 -4.19; Si -1.28 -3.19 -5.76; Si -1.29 3.32 -5.75; Si 6.26 -1.03 -2.73; Si 2.48 -3.21 -5.75; Si 2.46 3.32 -5.75; Ti 4.23 -0.97 5.60; Ti -4.26 0.58 5.66; Co -5.05 -1.01 -5.00; Si 4.35 0.06 -5.77; Ti -7.01 2.04 0.02; Ti -0.17 0.76 7.43; Ti 7.27 -1.50 0.85; Si -1.30 -1.02 -7.29; Ti 2.42 -3.20 6.40; Si 0.58 2.23 -7.29; Si 2.46 -1.03 -7.31; Ti -1.98 -1.20 7.59; Co 6.24 -1.03 -4.98; Co 0.58 0.06 -8.06; Ti 2.15 2.34 7.43; Ti 2.60 -0.27 7.78; Si -3.18 2.22 -7.27; Ti -0.37 3.56 7.43; Ti -2.65 1.68 7.78; Si 0.57 -4.28 -7.28; Ti 0.62 -2.08 8.39; Co -3.18 0.05 -8.06; Co -1.30 -3.19 -8.06; Ti 7.12 -1.71 4.88; Co -1.31 3.31 -8.05; Ti -7.04 1.01 5.37; Si -5.06 -1.03 -7.30; Si -1.31 1.14 -8.82; Ti -0.21 -4.52 7.78; Co 2.46 -3.21 -8.05; Ti -4.64 -1.51 7.59; Co 2.45 3.32 -8.05; Si 0.58 -2.11 -8.81; Co 4.34 0.06 -8.07; Si 2.46 1.15 -8.82; Si 6.22 -1.03 -7.29; Si -3.18 -2.11 -8.86; Ti 4.29 -2.21 8.39; Si 0.69 0.08 9.72; Si 0.57 4.40 -8.82; Ti 6.35 -0.40 7.59; Ti -5.17 1.18 8.39; Si 4.33 -2.12 -8.81; Si -3.23 -0.04 9.66; Si -5.07 1.14 -8.81; Si -1.41 -3.16 9.66; Si -1.39 3.15 9.72; Si 0.56 0.07 -10.35; Co -1.27 -0.98 10.25; Co 0.54 2.22 10.26; Si 2.42 -3.21 9.75; Si 2.31 3.42 9.72; Si 4.38 0.08 9.66; Co 2.52 -1.07 10.35; Si -3.20 0.04 -10.36; Si -1.33 -3.20 -10.36; Si -1.31 3.30 -10.34; Co -3.30 2.15 10.35; Si 2.44 -3.20 -10.35; Si 2.42 3.30 -10.34; Co 0.51 -4.19 10.35; Si 4.32 0.06 -10.36; Co -1.32 1.14 -11.12; Si -1.35 1.13 11.17; Co 0.55 -2.10 -11.11; Si 0.56 -2.06 11.20; Co 2.43 1.15 -11.12; Si 2.43 1.13 11.17; Co -5.19 -1.00 10.25; Si -3.22 -2.12 11.10; Co -3.20 -2.12 -11.19; Co 0.55 4.39 -11.12; Si 0.54 4.40 11.17; Co 6.19 -1.13 10.25; Si -1.32 -1.02 -11.92; Co 4.33 -2.12 -11.11; Si 0.55 2.22 -11.92; Si 2.46 -1.03 -11.88; Si 4.34 -2.17 11.20; Co -5.10 1.12 -11.11; Si -5.16 1.12 11.20; Si -3.21 2.20 -11.88; Si 0.54 -4.27 -11.87; Si -5.10 -1.03 -11.92; Si 6.19 -1.04 -11.92"}, "notes_on_the_results": {"doubts": ["In r²SCAN, at the interface, the cell without the guest is magnetic, which may be an artefact."]}, "run_times": ["relaxations with the learned potential PET-MAD, which propose the guest's sites, 3 runs (96 to 153 atoms): 51 to 375 s each on 16 vCPUs (AMD EPYC).", "r²SCAN relaxation, 12 runs (96 to 153 atoms): 60 to 1,928 s each on 8 vCPUs (AMD EPYC, Intel Xeon).", "r²SCAN single point, with a search for lower electronic states, in the DFT code, 4 runs (96 atoms): 323 to 506 s each on 8 vCPUs (AMD EPYC).", "PBEsol stresses of the perfect crystal, for its lattice, in the DFT code (3 atoms): 6 s on 16 vCPUs (AMD EPYC).", "PBEsol single point, with a search for lower electronic states, in the DFT code, 2 runs (96 atoms): 156 to 176 s each on 8 vCPUs (AMD EPYC).", "RPBE stresses of the perfect crystal, for its lattice, in the DFT code (3 atoms): 6 s on 16 vCPUs (AMD EPYC).", "RPBE single point, with a search for lower electronic states, in the DFT code, 2 runs (96 atoms): 163 to 203 s each on 8 vCPUs (AMD EPYC).", "r²SCAN single point, with a search for lower electronic states, in the DFT code (153 atoms): 7,226 s on 16 vCPUs (AMD EPYC).", "r²SCAN single point, with a search for lower electronic states, in the DFT code, 8 runs (153 to 324 atoms): 59 to 149 s each on one H100.", "PBEsol single point, with a search for lower electronic states, in the DFT code, 3 runs (153 atoms): 18 to 36 s each on one H100.", "PBEsol single point, with a search for lower electronic states, in the DFT code, 2 runs (153 atoms): 17 to 31 s each on one H200.", "RPBE single point, with a search for lower electronic states, in the DFT code, 3 runs (153 atoms): 25 to 31 s each on one H100.", "RPBE single point, with a search for lower electronic states, in the DFT code, 2 runs (153 atoms): 24 to 29 s each on one H200.", "r²SCAN relaxation (153 atoms): 25 s on one H200.", "r²SCAN relaxation, 4 runs (153 to 324 atoms): 14 to 37 s each on one H100.", "r²SCAN single point, with a search for lower electronic states, in the DFT code (153 atoms): 63 s on one H200."]}